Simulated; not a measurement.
{"formula": "In2GeS4", "space_group": "C2/m", "property": "elastic stiffness", "method": {"name": "r²SCAN, from the stresses under strains of about 1% with the atoms relaxed, at 0 K", "program": "dft", "known_error": "In our tests of r²SCAN on semiconductors and insulators without moments, the bulk modulus was typically 6% from the measured one (167 crystals), and the shear modulus 4%, mostly too high (57)."}, "notes": ["The constants are the independent ones, in Voigt's notation, with x along a and y in the plane of a and b.", "The first three moduli are a polycrystal's, as Hill's means of Reuss's and Voigt's bounds, and they give the sound speeds and the Debye temperature. The hydrostatic bulk modulus is a single crystal's, in the limit of zero pressure. The minimum conductivity is Cahill's estimate of what vibrations alone would carry in the same solid fully disordered, at high temperature, and isn't the crystal's.", "An elastically stable crystal can still have unstable vibrations."], "caution": "The crystal's structure or ground state is in some doubt; see the notes after the results.", "structure": {"cell": {"a": 13.735, "b": 3.85, "c": 6.51, "beta": 114.57}, "sites": [["In", "4i", 0.2741, 0, 0.2865], ["Ge", "2a", 0, 0, 0], ["S", "4i", 0.1263, 0, 0.4474], ["S", "4i", 0.3612, 0, 0.007]], "relaxed_in": "r²SCAN", "starting_structure": "a calculated one from the Alexandria database"}, "values": {"bulk_modulus_GPa": 58.2, "shear_modulus_GPa": 28.1, "young_modulus_GPa": 72.6, "poisson_ratio": 0.29, "elastically_stable": true, "elastic_constants_GPa": {"C11": 82.7, "C12": 39.0, "C13": 37.7, "C22": 109, "C23": 32.8, "C33": 124, "C44": 19.8, "C55": 28.6, "C66": 33.3, "C15": 1.0, "C25": -13.7, "C35": -7.8, "C46": -7.7}, "density_g_per_cm3": 4.57, "hydrostatic_bulk_modulus_GPa": 57.1, "bulk_modulus_bounds_GPa": [57.1, 59.4], "shear_modulus_bounds_GPa": [26.1, 30.1], "universal_anisotropy_index": 0.81, "bulk_over_shear_modulus": 2.07, "young_moduli_along_x_y_z_GPa": [61.2, 82.8, 103], "linear_compressibilities_along_x_y_z_per_TPa": [7.3, 5.62, 4.59], "longitudinal_sound_speed_km_per_s": 4.58, "transverse_sound_speed_km_per_s": 2.48, "mean_sound_speed_km_per_s": 2.77, "debye_temperature_K": 293, "minimum_lattice_thermal_conductivity_W_per_m_K": 0.67}, "ground_state": {"method": "r²SCAN", "program": "dft", "energy_above_hull_meV_per_atom": 80, "magnetic_order": "none"}, "notes_on_the_results": {"notes": ["The remaining notes are on the crystal's structure and ground state.", "Another structure of this formula, one built by analogy with a form of PbIn₂S₄, in space group Pnma, lies 38 meV per atom below the crystal.", "At its size, the gap in r²SCAN is typically 20 to 40% too narrow, by our tests, and can be under half the real one."]}, "run_times": {"this_property": ["r²SCAN relaxation in a fixed cell for the elastic constants, 9 runs (7 atoms, 384 k-points): from 8 s (1 step) to 21 s (5 steps) on 16 vCPUs (AMD EPYC), summing to 2.3 min."]}}